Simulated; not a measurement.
{"formula": "Ca4ZnAl3", "space_group": "Pmm2", "property": "electric field gradients and quadrupole couplings", "method": {"name": "r²SCAN", "program": "dft", "known_error": "In our tests on 74 crystals, 83 quadrupole couplings of various elements lay typically 10% from the measured ones, and within 25% four times in five, though small ones can be far off."}, "notes": ["The gradients are for atoms at rest. Vzz is the tensor's principal value of largest size. A coupling is the size of eQVzz/h, for the isotope's tabulated quadrupole moment Q (Stone, IAEA, INDC(NDS)-0833, 2021). A site's number counts its element's sites in the structure's order."], "caution": "Some of these results are doubtful; see the notes after them.", "structure": {"cell": {"a": 4.03, "b": 4.555, "c": 11.797}, "sites": [["Ca", "1a", 0, 0, 0], ["Ca", "1b", 0, 0.5, 0.3055], ["Ca", "1c", 0.5, 0, 0.5077], ["Ca", "1d", 0.5, 0.5, 0.8009], ["Zn", "1a", 0, 0, 0.711], ["Al", "1b", 0, 0.5, 0.5943], ["Al", "1c", 0.5, 0, 0.2168], ["Al", "1d", 0.5, 0.5, 0.0888]], "relaxed_in": "r²SCAN", "starting_structure": "a calculated one from the Alexandria database"}, "values": {"sites": {"Ca1": {"Vzz_1e21_V_per_m2": 0.48, "asymmetry": 0.68, "isotope": "43Ca", "quadrupole_coupling_size_MHz": 0.473, "highest_NQR_line_MHz": 0.096}, "Ca2": {"Vzz_1e21_V_per_m2": 0.65, "asymmetry": 0.73, "isotope": "43Ca", "quadrupole_coupling_size_MHz": 0.64, "highest_NQR_line_MHz": 0.129}, "Ca3": {"Vzz_1e21_V_per_m2": -0.11, "asymmetry": 0.12, "isotope": "43Ca", "quadrupole_coupling_size_MHz": 0.111, "highest_NQR_line_MHz": 0.024}, "Ca4": {"Vzz_1e21_V_per_m2": -0.88, "asymmetry": 0.95, "isotope": "43Ca", "quadrupole_coupling_size_MHz": 0.866, "highest_NQR_line_MHz": 0.168}, "Zn": {"Vzz_1e21_V_per_m2": 7.43, "asymmetry": 0.7, "isotope": "67Zn", "quadrupole_coupling_size_MHz": 21.9, "highest_NQR_line_MHz": 6.09}, "Al1": {"Vzz_1e21_V_per_m2": 2.89, "asymmetry": 0.59, "Vzz_axis": "along a", "isotope": "27Al", "quadrupole_coupling_size_MHz": 10.2, "highest_NQR_line_MHz": 2.9}, "Al2": {"Vzz_1e21_V_per_m2": 2.59, "asymmetry": 0.02, "Vzz_axis": "along a", "isotope": "27Al", "quadrupole_coupling_size_MHz": 9.18, "highest_NQR_line_MHz": 2.75}, "Al3": {"Vzz_1e21_V_per_m2": 2.6, "asymmetry": 0.08, "Vzz_axis": "along a", "isotope": "27Al", "quadrupole_coupling_size_MHz": 9.2, "highest_NQR_line_MHz": 2.76}}}, "ground_state": {"method": "r²SCAN", "program": "dft", "energy_above_hull_meV_per_atom": 36, "magnetic_order": "none"}, "notes_on_the_results": {"notes": ["By Löwdin's projections, Al1's p orbital along the axis of Vzz holds 0.82 electrons, and the two across it 1.08 each on average; Al2's p orbital along the axis of Vzz holds 0.78 electrons, and the two across it 0.89 each on average; Al3's p orbital along the axis of Vzz holds 0.77 electrons, and the two across it 0.89 each on average. These counts move charge from anions to cations, so they compare only between sites with like neighbours, and to about 0.03 electron. In our tests such counts followed large changes of a gradient, but not always those of about 10%.", "At Ca1, Ca2, Ca3, Ca4 and Zn, a coarser mesh of k-points may change the gradient by up to a quarter, or by 0.04 × 10²¹ V/m² where it is small.", "Where the asymmetry is near 1, Vzz's sign and axis say little."]}, "run_times": {"this_property": ["r²SCAN single point with electric field gradients, 2 runs (8 atoms): 15 s (864 k-points) and 21 s (1,800 k-points) on 16 vCPUs (AMD EPYC).", "r²SCAN single point (8 atoms, 432 k-points): 25 s on 4 vCPUs (AMD EPYC).", "Together these used 11 vCPU-minutes."]}}